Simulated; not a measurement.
{"formula": "Rb2USe2S2", "space_group": "Immm", "property": "spin–orbit splittings at the band edges", "method": {"name": "r²SCAN with spin–orbit coupling", "program": "dft", "known_error": "In our tests on 11 semiconductors with no atom heavier than tellurium, r²SCAN's split-off energies were typically 5% under the measured ones (in Carrier and Wei, arXiv:cond-mat/0403409), while its gaps are usually too narrow, and its spin splittings have had only one test against measurement (Sakano et al., arXiv:1205.3005)."}, "notes": ["The bands, and so the gap, were made self-consistent with spin–orbit coupling, with no atom moved.", "The crystal has an inversion, which with time reversal keeps every level twofold, so no band's spins are split.", "Coordinates of k are in the reciprocal axes of the conventional cell.", "The remaining notes are on the crystal's structure and ground state.", "The ground state's two gaps alone don't show whether spin–orbit coupling has inverted the bands.", "With spin–orbit coupling a gap in r²SCAN+rVV10 is usually too narrow, unless the bands are inverted, so it needn't be nearer the real one than the gap without."], "caution": "Some of these results are doubtful; see the notes after them.", "structure": {"cell": {"a": 4.213, "b": 7.128, "c": 14.601}, "sites": [["Rb", "4i", 0, 0, 0.3385], ["U", "2b", 0, 0.5, 0.5], ["Se", "4g", 0, 0.2515, 0], ["S", "4j", 0.5, 0, 0.1658]], "relaxed_in": "r²SCAN+rVV10", "starting_structure": "a calculated one from the Alexandria database"}, "values": {"r²SCAN_gap_without_the_coupling_eV": 0.53, "r²SCAN_gap_with_the_coupling_eV": 0.29, "valence_top_at": "zone-boundary point k = (0, 0, 1)", "conduction_bottom_at": "near k = (0.5, 0, 0)", "valence_spin_splitting_meV": 0, "valence_spin_splitting_coefficient_α_eV_Å": 0, "conduction_spin_splitting_meV": 0, "conduction_spin_splitting_coefficient_α_eV_Å": 0}, "ground_state": {"method": "r²SCAN+rVV10", "program": "dft", "energy_above_hull_meV_per_atom": 99, "magnetic_order": "none"}, "notes_on_the_results": {"notes": ["In so narrow a gap the coupling may have inverted the bands, which this calculation doesn't check.", "Without the coupling, the conduction edge at the zone-boundary point k = (0.5, 0.5, 0) has three levels within 290 meV. With it, the second pair of levels there lies 472 meV higher than the first, and the third 854 meV higher. The closest fit to one threefold level has a split-off energy of 625 meV. That doesn't count as a value, since they may be unrelated f levels of U.", "Without the coupling, the valence edge isn't a threefold level that lies clear of the other bands, so it gets no split-off energy.", "The remaining notes are on the crystal's structure and ground state.", "At its size, the gap in r²SCAN+rVV10 is typically 20 to 40% too narrow, by our tests, and can be under half the real one."]}, "run_times": {"this_property": ["r²SCAN single point, 2 runs (7 atoms): 13 s (48 k-points) and 23 s (200 k-points) on 4 vCPUs (Intel Xeon).", "r²SCAN single point with band energies, 2 runs (7 atoms, 120 k-points): 20 s (bands at 19 k-points) and 24 s (bands at 117 k-points) on 4 vCPUs (Intel Xeon).", "r²SCAN+SOC single point with band energies (7 atoms, 64 k-points, with a search for the band edges over many further k-points): 12 s on 16 vCPUs (Intel Xeon).", "Together these used 8.5 vCPU-minutes."]}}